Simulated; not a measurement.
{"material": "Al₀.₁₂₅Ga₀.₈₇₅N/Al₀.₆₈₇₅Ga₀.₃₁₂₅N on GaN(0001)", "family": "junctions of wurtzite nitrides and oxides", "design": {"substrate": "GaN", "face": "0001", "first": "Al0.125Ga0.875N", "second": "Al0.6875Ga0.3125N"}, "junction": "Al₀.₁₂₅Ga₀.₈₇₅N/Al₀.₆₈₇₅Ga₀.₃₁₂₅N on GaN(0001)", "substrate": "GaN", "face": "0001", "method": "VASP. Each layer is strained to the substrate's lattice and relaxed in r²SCAN+rVV10. Its band edges are HSE06's, plus the shift that spin–orbit coupling gives the valence edge in r²SCAN. A superlattice of the two, relaxed in r²SCAN, lines them up. An alloy's conduction edge is the centre of its lowest unfolded valley.", "check_against_measurements": {"summary": "Against ten measured wurtzite junctions, all with GaN or ZnO as one side, changes in the barrier for holes were worse than predicting none. That comes from ScAlN on GaN, which missed a second-hand value (Jin et al., 2020, as quoted by Lonergan et al., 2026) by 0.79 eV. Our DFT code gives the same barrier within 0.01, and the cause is unchecked. Scandium was left out of these rules after that was seen. The other nine missed by 0.07 on average, where their measured barriers average only 0.11 and none is over 0.25, so they miss the bar too. Of four barriers for electrons, two came out at about half the measured value, and one at over twice it. Larger barriers are unchecked, and the gaps weren't scored.", "properties": {"barrier for electrons": {"bar": "missed, with only four measured junctions against the six needed, which were 0.18 eV off on barriers that average 0.33", "least_change_taken_as_resolved": "0.35 eV"}, "barrier for holes": {"bar": "missed, with an error in a change of 0.25 eV, or 0.09 without one junction with scandium, where predicting no change has 0.17 and the bar is half of that", "least_change_taken_as_resolved": "0.35 eV"}}, "failed": {"barrier for holes, counting one junction with scandium, which was then left out of the family": "an error in a change of 0.25 eV, against a bar of 0.09 and 0.17 for predicting no change"}}, "limits": "The atoms are at rest and the interfaces abrupt. Each layer is taken as coherent and uniform, whether or not it could be grown so. This method's gaps are mostly too small, by up to about 0.3 eV in cubic III–V compounds, 0.5 in cubic II–VI ones and 0.9 in ZnO, so it can close a narrow gap that is really open. On this polar face the layers' polarisation gives them fields. The barriers are the steps at the interfaces, without those. An alloy's small cell can split its top valence bands without any strain, which lifts its valence edge. The small cell also mixes the valleys, so the conduction edge can lie 0.3 eV above the cell's lowest level, and is then uncertain by about 0.1. The line-up is the mean over two cuts of the alloy's cell, of which the first is shown.", "definition": "A barrier is the step in energy that a carrier meets in passing from the first layer into the second, as the mean of the superlattice's two interfaces. For electrons it is the second layer's conduction edge less the first's, and for holes the first layer's valence edge less the second's.", "barriers_eV": {"HSE06": {"electrons": 0.683, "holes": 0.299}, "HSE06 with spin–orbit coupling": {"electrons": 0.683, "holes": 0.298}}, "alignment_as_calculated": "of type I, with both carriers in the first layer, though its smaller barrier is near enough to zero for the method's error to change the type", "fields_along_0001_in_the_superlattices_layers_MV_per_cm": [-3.1, 2.9], "first_layer": {"material": "Al0.125Ga0.875N", "cell": "one special quasirandom structure of 32 atoms", "unstrained_a_by_Vegards_law_A": 3.172, "mean_strain_in_plane_percent": 0.32, "strain_along_growth_axis_percent": -0.09, "mean_tensile_stress_in_plane_GPa": 1.6, "mean_bond_lengths_A": {"Al–N": 1.899, "Ga–N": 1.949}, "band_gap_eV": {"HSE06": 3.467, "HSE06 with spin–orbit coupling": 3.466}, "HSE06_valleys_above_conduction_edge_eV": {"Γ": [0.0], "U": [2.03, 2.03, 2.03], "K": [2.87], "M": [2.89, 2.9, 2.89]}, "r2SCAN_splitting_of_top_two_valence_bands_by_strain_and_the_cells_low_symmetry_eV": 0.006, "structure_before_relaxing": {"cell_A": [[6.364, 0.0, 0.0], [-3.182, 5.511, 0.0], [0.0, 0.0, 10.291]], "symbols": ["Al", "N", "Ga", "N", "Ga", "N", "Ga", "N", "Ga", "N", "Al", "N", "Ga", "N", "Ga", "N", "Ga", "N", "Ga", "N", "Ga", "N", "Ga", "N", "Ga", "N", "Ga", "N", "Ga", "N", "Ga", "N"], "positions_A": [[0.0, 1.837, 1.286], [0.0, 1.837, 3.216], [1.591, 0.919, 3.859], [1.591, 0.919, 0.643], [0.0, 1.837, 6.432], [0.0, 1.837, 8.361], [1.591, 0.919, 9.004], [1.591, 0.919, 5.788], [-1.591, 4.593, 1.286], [-1.591, 4.593, 3.216], [0.0, 3.674, 3.859], [0.0, 3.674, 0.643], [-1.591, 4.593, 6.432], [-1.591, 4.593, 8.361], [0.0, 3.674, 9.004], [0.0, 3.674, 5.788], [3.182, 1.837, 1.286], [3.182, 1.837, 3.216], [4.773, 0.919, 3.859], [4.773, 0.919, 0.643], [3.182, 1.837, 6.432], [3.182, 1.837, 8.361], [4.773, 0.919, 9.004], [4.773, 0.919, 5.788], [1.591, 4.593, 1.286], [1.591, 4.593, 3.216], [3.182, 3.674, 3.859], [3.182, 3.674, 0.643], [1.591, 4.593, 6.432], [1.591, 4.593, 8.361], [3.182, 3.674, 9.004], [3.182, 3.674, 5.788]]}, "structure_after_relaxing": {"cell_A": [[6.364, 0.0, 0.0], [-3.182, 5.511, 0.0], [0.0, 0.0, 10.3]], "symbols": ["Al", "N", "Ga", "N", "Ga", "N", "Ga", "N", "Ga", "N", "Al", "N", "Ga", "N", "Ga", "N", "Ga", "N", "Ga", "N", "Ga", "N", "Ga", "N", "Ga", "N", "Ga", "N", "Ga", "N", "Ga", "N"], "positions_A": [[0.0, 1.84, 1.289], [-0.0, 1.879, 3.19], [1.584, 0.922, 3.846], [1.553, 0.937, 0.676], [0.0, 1.844, 6.422], [-0.0, 1.839, 8.37], [1.587, 0.919, 9.016], [1.589, 0.919, 5.796], [-1.587, 4.592, 1.289], [-1.556, 4.574, 3.244], [-0.0, 3.668, 3.84], [0.0, 3.633, 0.67], [-1.582, 4.589, 6.421], [-1.586, 4.593, 8.376], [-0.0, 3.671, 9.018], [-0.0, 3.671, 5.739], [3.182, 1.836, 1.28], [3.182, 1.838, 3.225], [4.78, 0.922, 3.846], [4.811, 0.937, 0.676], [3.182, 1.835, 6.431], [3.182, 1.834, 8.385], [4.777, 0.919, 9.016], [4.775, 0.919, 5.796], [1.587, 4.592, 1.289], [1.556, 4.574, 3.244], [3.182, 3.676, 3.855], [3.182, 3.677, 0.654], [1.582, 4.589, 6.421], [1.586, 4.593, 8.376], [3.182, 3.676, 9.005], [3.182, 3.674, 5.805]]}}, "second_layer": {"material": "Al0.6875Ga0.3125N", "cell": "one special quasirandom structure of 32 atoms", "unstrained_a_by_Vegards_law_A": 3.127, "mean_strain_in_plane_percent": 1.76, "strain_along_growth_axis_percent": -0.78, "mean_tensile_stress_in_plane_GPa": 8.1, "mean_bond_lengths_A": {"Al–N": 1.91, "Ga–N": 1.959}, "band_gap_eV": {"HSE06": 4.448, "HSE06 with spin–orbit coupling": 4.447}, "HSE06_valleys_above_conduction_edge_eV": {"Γ": [0.0], "U": [1.41, 1.42, 1.42], "K": [1.91], "M": [2.0, 2.0, 2.01]}, "r2SCAN_splitting_of_top_two_valence_bands_by_strain_and_the_cells_low_symmetry_eV": 0.173, "structure_before_relaxing": {"cell_A": [[6.364, 0.0, 0.0], [-3.182, 5.511, 0.0], [0.0, 0.0, 9.967]], "symbols": ["Al", "N", "Al", "N", "Al", "N", "Ga", "N", "Al", "N", "Al", "N", "Al", "N", "Ga", "N", "Al", "N", "Ga", "N", "Al", "N", "Ga", "N", "Ga", "N", "Al", "N", "Al", "N", "Al", "N"], "positions_A": [[0.0, 1.837, 1.246], [0.0, 1.837, 3.115], [1.591, 0.919, 3.738], [1.591, 0.919, 0.623], [0.0, 1.837, 6.229], [0.0, 1.837, 8.098], [1.591, 0.919, 8.721], [1.591, 0.919, 5.607], [-1.591, 4.593, 1.246], [-1.591, 4.593, 3.115], [0.0, 3.674, 3.738], [0.0, 3.674, 0.623], [-1.591, 4.593, 6.229], [-1.591, 4.593, 8.098], [0.0, 3.674, 8.721], [0.0, 3.674, 5.607], [3.182, 1.837, 1.246], [3.182, 1.837, 3.115], [4.773, 0.919, 3.738], [4.773, 0.919, 0.623], [3.182, 1.837, 6.229], [3.182, 1.837, 8.098], [4.773, 0.919, 8.721], [4.773, 0.919, 5.607], [1.591, 4.593, 1.246], [1.591, 4.593, 3.115], [3.182, 3.674, 3.738], [3.182, 3.674, 0.623], [1.591, 4.593, 6.229], [1.591, 4.593, 8.098], [3.182, 3.674, 8.721], [3.182, 3.674, 5.607]]}, "structure_after_relaxing": {"cell_A": [[6.364, 0.0, 0.0], [-3.182, 5.511, 0.0], [0.0, 0.0, 9.993]], "symbols": ["Al", "N", "Al", "N", "Al", "N", "Ga", "N", "Al", "N", "Al", "N", "Al", "N", "Ga", "N", "Al", "N", "Ga", "N", "Al", "N", "Ga", "N", "Ga", "N", "Al", "N", "Al", "N", "Al", "N"], "positions_A": [[0.004, 1.838, 1.248], [0.035, 1.859, 3.147], [1.593, 0.918, 3.724], [1.591, 0.915, 0.702], [0.007, 1.839, 6.196], [0.006, 1.837, 8.085], [1.591, 0.915, 8.723], [1.594, 0.917, 5.628], [-1.595, 4.59, 1.248], [-1.594, 4.591, 3.158], [-0.006, 3.674, 3.734], [-0.038, 3.655, 0.682], [-1.594, 4.593, 6.197], [-1.627, 4.575, 8.096], [-0.005, 3.675, 8.713], [-0.002, 3.676, 5.637], [3.179, 1.844, 1.236], [3.146, 1.863, 3.136], [4.77, 0.925, 3.737], [4.774, 0.959, 0.686], [3.175, 1.842, 6.21], [3.176, 1.878, 8.107], [4.773, 0.921, 8.711], [4.77, 0.919, 5.693], [1.598, 4.586, 1.238], [1.593, 4.552, 3.193], [3.187, 3.672, 3.738], [3.223, 3.655, 0.626], [1.593, 4.585, 6.208], [1.626, 4.57, 8.112], [3.186, 3.674, 8.714], [3.184, 3.672, 5.634]]}}, "superlattice_before_relaxing": {"cell_A": [[6.364, 0.0, 0.0], [-3.182, 5.511, 0.0], [0.0, 0.0, 30.44]], "symbols": ["Al", "N", "Ga", "N", "Ga", "N", "Ga", "N", "Ga", "N", "Al", "N", "Ga", "N", "Ga", "N", "Ga", "N", "Ga", "N", "Ga", "N", "Ga", "N", "Ga", "N", "Ga", "N", "Ga", "N", "Ga", "N", "Al", "N", "Ga", "N", "Ga", "N", "Al", "N", "Ga", "N", "Ga", "N", "Ga", "N", "Ga", "N", "Al", "N", "Al", "N", "Al", "N", "Ga", "N", "Al", "N", "Al", "N", "Al", "N", "Ga", "N", "Al", "N", "Ga", "N", "Al", "N", "Ga", "N", "Ga", "N", "Al", "N", "Al", "N", "Al", "N", "Al", "N", "Al", "N", "Al", "N", "Al", "N", "Al", "N", "Ga", "N", "Ga", "N", "Al", "N"], "positions_A": [[0.0, 1.84, 1.289], [0.0, 1.879, 3.19], [1.584, 0.922, 3.846], [1.553, 0.937, 0.676], [0.0, 1.844, 6.422], [0.0, 1.839, 8.37], [1.587, 0.919, 9.016], [1.589, 0.919, 5.796], [-1.587, 4.592, 1.289], [-1.556, 4.574, 3.244], [0.0, 3.668, 3.84], [0.0, 3.633, 0.67], [-1.582, 4.589, 6.421], [-1.586, 4.593, 8.376], [0.0, 3.671, 9.018], [0.0, 3.671, 5.739], [3.182, 1.836, 1.28], [3.182, 1.838, 3.225], [4.78, 0.922, 3.846], [4.811, 0.937, 0.676], [3.182, 1.835, 6.431], [3.182, 1.834, 8.385], [4.777, 0.919, 9.016], [4.775, 0.919, 5.796], [1.587, 4.592, 1.289], [1.556, 4.574, 3.244], [3.182, 3.676, 3.855], [3.182, 3.677, 0.654], [1.582, 4.589, 6.421], [1.586, 4.593, 8.376], [3.182, 3.676, 9.005], [3.182, 3.674, 5.805], [0.0, 1.84, 11.589], [0.0, 1.879, 13.49], [1.584, 0.922, 14.146], [1.553, 0.937, 10.976], [-1.587, 4.592, 11.59], [-1.556, 4.574, 13.545], [0.0, 3.668, 14.14], [0.0, 3.633, 10.97], [3.182, 1.836, 11.58], [3.182, 1.838, 13.525], [4.78, 0.922, 14.146], [4.811, 0.937, 10.976], [1.587, 4.592, 11.59], [1.556, 4.574, 13.545], [3.182, 3.676, 14.155], [3.182, 3.677, 10.955], [0.004, 1.838, 16.699], [0.035, 1.859, 18.597], [1.593, 0.918, 19.174], [1.591, 0.915, 16.153], [0.007, 1.839, 21.646], [0.006, 1.837, 23.535], [1.591, 0.915, 24.173], [1.594, 0.917, 21.079], [-1.595, 4.59, 16.698], [-1.594, 4.591, 18.608], [-0.006, 3.674, 19.185], [-0.038, 3.655, 16.132], [-1.594, 4.593, 21.647], [-1.627, 4.575, 23.547], [-0.005, 3.675, 24.164], [-0.002, 3.676, 21.087], [3.179, 1.844, 16.687], [3.146, 1.863, 18.587], [4.77, 0.925, 19.187], [4.774, 0.959, 16.137], [3.175, 1.842, 21.661], [3.176, 1.878, 23.558], [4.773, 0.921, 24.161], [4.77, 0.919, 21.144], [1.598, 4.586, 16.688], [1.593, 4.552, 18.644], [3.187, 3.672, 19.189], [3.223, 3.655, 16.077], [1.593, 4.585, 21.658], [1.626, 4.57, 23.562], [3.186, 3.674, 24.164], [3.184, 3.672, 21.085], [0.004, 1.838, 26.692], [0.035, 1.859, 28.59], [1.593, 0.918, 29.167], [1.591, 0.915, 26.146], [-1.595, 4.59, 26.691], [-1.594, 4.591, 28.602], [-0.006, 3.674, 29.178], [-0.038, 3.655, 26.125], [3.179, 1.844, 26.68], [3.146, 1.863, 28.58], [4.77, 0.925, 29.18], [4.774, 0.959, 26.13], [1.598, 4.586, 26.681], [1.593, 4.552, 28.637], [3.187, 3.672, 29.182], [3.223, 3.655, 26.07]]}, "superlattice_after_relaxing": {"cell_A": [[6.364, 0.0, 0.0], [-3.182, 5.511, 0.0], [0.0, 0.0, 30.44]], "symbols": ["Al", "N", "Ga", "N", "Ga", "N", "Ga", "N", "Ga", "N", "Al", "N", "Ga", "N", "Ga", "N", "Ga", "N", "Ga", "N", "Ga", "N", "Ga", "N", "Ga", "N", "Ga", "N", "Ga", "N", "Ga", "N", "Al", "N", "Ga", "N", "Ga", "N", "Al", "N", "Ga", "N", "Ga", "N", "Ga", "N", "Ga", "N", "Al", "N", "Al", "N", "Al", "N", "Ga", "N", "Al", "N", "Al", "N", "Al", "N", "Ga", "N", "Al", "N", "Ga", "N", "Al", "N", "Ga", "N", "Ga", "N", "Al", "N", "Al", "N", "Al", "N", "Al", "N", "Al", "N", "Al", "N", "Al", "N", "Al", "N", "Ga", "N", "Ga", "N", "Al", "N"], "positions_A": [[0.007, 1.844, 1.281], [0.005, 1.882, 3.189], [1.584, 0.922, 3.842], [1.553, 0.937, 0.645], [-0.0, 1.844, 6.42], [-0.001, 1.84, 8.378], [1.586, 0.92, 9.018], [1.589, 0.919, 5.801], [-1.587, 4.593, 1.277], [-1.555, 4.575, 3.242], [0.0, 3.669, 3.837], [-0.003, 3.632, 0.643], [-1.582, 4.59, 6.42], [-1.586, 4.593, 8.385], [0.001, 3.672, 9.022], [-0.0, 3.672, 5.742], [3.174, 1.839, 1.277], [3.179, 1.84, 3.228], [4.781, 0.923, 3.833], [4.809, 0.94, 0.71], [3.183, 1.835, 6.429], [3.183, 1.834, 8.394], [4.778, 0.919, 9.02], [4.775, 0.92, 5.795], [1.586, 4.584, 1.282], [1.556, 4.571, 3.245], [3.183, 3.678, 3.85], [3.185, 3.676, 0.636], [1.583, 4.591, 6.417], [1.586, 4.594, 8.383], [3.181, 3.677, 9.008], [3.183, 3.675, 5.809], [0.001, 1.84, 11.594], [0.002, 1.879, 13.502], [1.584, 0.921, 14.159], [1.552, 0.938, 10.985], [-1.587, 4.594, 11.594], [-1.554, 4.576, 13.555], [-0.004, 3.666, 14.151], [0.001, 3.633, 10.984], [3.181, 1.835, 11.583], [3.18, 1.836, 13.536], [4.78, 0.926, 14.156], [4.811, 0.937, 10.989], [1.587, 4.592, 11.602], [1.555, 4.574, 13.569], [3.187, 3.675, 14.161], [3.181, 3.678, 10.968], [0.003, 1.844, 16.683], [0.036, 1.862, 18.579], [1.591, 0.917, 19.169], [1.588, 0.917, 16.13], [0.006, 1.838, 21.65], [0.006, 1.836, 23.534], [1.592, 0.915, 24.179], [1.592, 0.917, 21.07], [-1.586, 4.59, 16.684], [-1.588, 4.591, 18.591], [-0.006, 3.673, 19.186], [-0.041, 3.649, 16.054], [-1.595, 4.592, 21.647], [-1.628, 4.575, 23.542], [-0.005, 3.675, 24.168], [-0.002, 3.674, 21.082], [3.177, 1.837, 16.687], [3.145, 1.857, 18.579], [4.771, 0.924, 19.183], [4.774, 0.961, 16.119], [3.175, 1.842, 21.658], [3.176, 1.878, 23.552], [4.772, 0.921, 24.167], [4.771, 0.919, 21.136], [1.582, 4.585, 16.678], [1.587, 4.551, 18.63], [3.187, 3.672, 19.176], [3.218, 3.654, 16.116], [1.594, 4.584, 21.659], [1.627, 4.569, 23.558], [3.187, 3.673, 24.168], [3.184, 3.673, 21.071], [0.005, 1.838, 26.696], [0.037, 1.858, 28.585], [1.588, 0.919, 29.18], [1.593, 0.915, 26.146], [-1.595, 4.591, 26.699], [-1.592, 4.593, 28.605], [-0.006, 3.669, 29.187], [-0.037, 3.655, 26.125], [3.18, 1.843, 26.692], [3.147, 1.86, 28.59], [4.778, 0.926, 29.198], [4.774, 0.959, 26.13], [1.597, 4.587, 26.693], [1.592, 4.553, 28.643], [3.189, 3.673, 29.188], [3.223, 3.654, 26.071]]}, "run_times": ["r²SCAN+rVV10 relaxation of a strained layer in VASP, 2 runs (32 atoms): 817 to 1,412 s each on 16 vCPUs (AMD EPYC).", "r²SCAN and HSE06 levels of a strained layer in VASP, 2 runs (32 atoms): 1,006 to 2,691 s each on 16 vCPUs (Intel Xeon).", "r²SCAN levels of a strained layer, without and with spin–orbit coupling, in VASP, 2 runs (32 atoms): 559 to 847 s each on 16 vCPUs (Intel Xeon).", "r²SCAN relaxation of the superlattice in VASP, 2 runs (96 atoms): 776 to 1,442 s each on 60 vCPUs (AMD EPYC)."]}